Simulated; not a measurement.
{"formula": "LaRhPdIn", "space_group": "P-3m1", "property": "plasma frequency and Fermi velocity", "method": {"name": "r²SCAN", "program": "The DFT code and BoltzTraP2 26.3.1", "known_error": "In our tests on 28 metals, its plasma frequencies missed the measured ones by 13% in the median and were mostly too high, most of all in the magnets Fe and FeSn, at 1.7 and 2.6 times the measured."}, "notes": ["BoltzTraP2 interpolated the bands from 396 irreducible k-points. The sums over the Fermi surface are at 300 K, without spin–orbit coupling. The plasma frequency is Drude's, unscreened. All electrons are taken to have one mean free path λ, which isn't calculated. Correlations that make electrons heavier are left out."], "values": {"plasma_frequency_eV": 4.04, "rms_fermi_velocity_1e5_m_per_s": 4.94, "resistivity_times_mean_free_path_1e-16_ohm_m2": 15.7, "lowest_plasma_frequency_eV": 3.12, "highest_plasma_frequency_eV": 4.43, "resistivity_times_mean_free_path_along_best_axis_1e-16_ohm_m2": 13.7, "resistivity_times_mean_free_path_along_worst_axis_1e-16_ohm_m2": 22.3}, "structure": {"cell": {"a": 4.613, "c": 9.381}, "sites": [["La", "2d", "1/3", "2/3", 0.2379], ["Rh", "2d", "1/3", "2/3", 0.9264], ["Pd", "2d", "1/3", "2/3", 0.5725], ["In", "1a", 0, 0, 0], ["In", "1b", 0, 0, 0.5]], "relaxed_in": "r²SCAN", "starting_structure": "a calculated one from the Open Quantum Materials Database"}, "ground_state": {"method": "r²SCAN", "program": "dft", "energy_above_hull_meV_per_atom": 30, "magnetic_order": "none"}, "notes_on_the_results": {"notes": ["The plasma frequency is 4.43 eV in the ab plane and 3.12 along c, with a root mean square of 4.04. On their own k-mesh, these sums have 0.55 states per eV and atom at the Fermi level.", "The resistivity times λ is 13.7 × 10⁻¹⁶ Ω m² in the ab plane and 22.3 along c, with a harmonic mean of 15.7."]}, "run_times": {"this_property": ["r²SCAN single point with band energies (8 atoms, 375 k-points, bands at 58 k-points): 17 s on 4 vCPUs (AMD EPYC).", "r²SCAN single point with band energies, 4 runs (8 atoms, 375 k-points): from 10 s (bands at 396 k-points) to 19 s (bands at 320 k-points) on 16 vCPUs (AMD EPYC), summing to 55 s.", "BoltzTraP2, band interpolation and Boltzmann transport, 3 runs (8 atoms, 4 bands): from 4 s (58 irreducible k-points) to 4 s (396 irreducible k-points) on 4 vCPUs (AMD EPYC), summing to 12 s.", "Together these used 17 vCPU-minutes."]}}